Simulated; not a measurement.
{"formula": "La7Co2In3", "space_group": "Cmmm", "property": "optical response and colour of a metal", "method": {"name": "r²SCAN", "program": "dft", "known_error": "In our tests on 21 metals, its reflectance near 633 nm missed the measured one by 4 percentage points in the median, but by 19 to 28 in copper, TiN and AuAl₂, and in an earlier test by 38 in VN."}, "notes": ["The spectrum is that of independent particles, without local fields or spin–orbit coupling. The free electrons' damping isn't calculated, but taken as 0.1 eV. The transitions between bands are smeared by 0.1 eV, and their lifetimes, which would smooth peaks and dips, are left out.", "A reflectance is a flat surface's at normal incidence, and the colour is that of its mirror reflection in daylight. They and ε are means over polarisations. The film is free-standing and has that mean ε, and the sunlight is AM1.5G. The sphere is far smaller than the wavelength, and a value for a range is a mean over photon energy.", "r²SCAN misplaces the f levels of La, so the transitions from or to them are unreliable.", "The lowest plasmon is taken as the first energy at which ε₁ rises through zero with an ε₂ under 2, or under 5 if that zero is sharp. The strongest peak of energy loss can lie far higher. Over 8 eV ε₁ often grazes zero, so the plasmon can be many eV wide, and another zero could have counted. Its energy hasn't been tested against measurement.", "The remaining notes are on the crystal's structure and ground state.", "r²SCAN puts the magnetic metals Cr, Fe and Co too low in energy beside many of their compounds, so one that has been made can seem unstable, most of all where that element is among its competing phases."], "values": {"unscreened_plasma_energy_of_free_electrons_eV": 2.61, "least_unscreened_plasma_energy_over_polarisations_eV": 1.71, "polarisation_of_plasmon_and_onset": "along c", "lowest_plasmon_eV": 10.93, "interband_onset_eV": null, "reflectance_percent": {"450 nm": 54, "550 nm": 54, "633 nm": 54, "650 nm": 55}, "permittivity_at_633_nm": {"ε1": -2.1, "ε2": 18}, "interband_ε2": {"0.5 eV": 66, "0.75 eV": 51, "1 eV": 49, "1.25 eV": 34, "1.5 eV": 25, "2 eV": 18, "3 eV": 13, "5 eV": 6.6}, "plasmonic_quality_−ε1/ε2_at_633_nm": 0.12, "colour_CIELAB": {"L*": 78, "a*": 0, "b*": 0, "C*": 0}, "sunlight_absorbed_by_an_opaque_piece_percent": 40, "daylight_through_a_10_nm_film_percent": 25, "width_of_hyperbolic_range_eV": 0.0, "absorption_of_a_small_sphere_in_water_um2_per_um3": {"400 to 700 nm": 17, "700 to 1350 nm": 5.0}, "mean_interband_ε2_from_800_to_2500_nm": 43}, "structure": {"cell": {"a": 5.146, "b": 26.375, "c": 5.284}, "sites": [["La", "2a", 0, 0, 0], ["La", "4i", 0, 0.2083, 0], ["La", "4i", 0, 0.3974, 0], ["La", "4j", 0, 0.0969, 0.5], ["Co", "4i", 0, 0.1022, 0], ["In", "2c", 0.5, 0, 0.5], ["In", "4j", 0, 0.2938, 0.5]], "relaxed_in": "r²SCAN", "starting_structure": "a calculated one from the Alexandria database"}, "ground_state": {"method": "r²SCAN", "program": "dft", "energy_above_hull_meV_per_atom": 55, "magnetic_order": "none"}, "notes_on_the_results": {"notes": ["The free electrons' plasma energy is 2.61 eV (2.9 along a, 1.7 along b and 3.0 along c). The plasmon is given for light polarised along c, where the crystal conducts best. That polarisation's ε₁ first rises through zero at 0.80 eV, but with an ε₂ of 44 that is too damped to count as a plasmon. The lowest zero that is sharp, or has little loss, is the plasmon at 10.93 eV.", "For light polarised along c, the ε₂ of the transitions between bands is already over 1 at 0.3 eV, the lowest energy that is looked at, so no onset is given. A clear window, in which it stays under 1 just above the plasmon, is looked for only where the plasmon lies under 5 eV.", "At 633 nm, depending on the polarisation, it reflects 57% along a, 52% along b and 54% along c, a contrast of 5 points.", "The absorption of a small sphere of it in water has no strong, clear peak between 0.5 and 5 eV, but rises to 80 μm² per μm³ by 5 eV. The sphere's plasmon needs ε₁ near −3.5 and a small ε₂.", "From 0.49 eV to 1.03 eV, ε₁ is negative for one polarisation and positive for another. But to count as hyperbolic it has to be larger in size than ε₂ in both, and no such range is 0.05 eV wide. Within that stretch it comes nearest at 0.58 eV, where ε is −9.2 + 72i along a, 9.5 + 59i along b and −8.8 + 56i along c."]}, "run_times": {"this_property": ["r²SCAN single point with independent-particle optics (12 atoms, 160 k-points, 80-point k-mesh for the optics, 268 bands, k·p interpolation between the k-points): 3.6 min on 4 vCPUs (AMD EPYC)."]}}